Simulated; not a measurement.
{"formula": "Ti2Au2In", "space_group": "P4/mbm", "property": "electric field gradients and quadrupole couplings", "method": {"name": "r²SCAN", "program": "dft", "known_error": "These runs use the DFT code's usual PAW data, as the ground state did."}, "notes": ["The gradients are for atoms at rest. Vzz is the tensor's principal value of largest size. A coupling is the size of eQVzz/h, for the isotope's tabulated quadrupole moment Q (Stone, IAEA, INDC(NDS)-0833, 2021).", "Spin–orbit coupling is left out, which can move the gradients at and beside Au and In. In our tests it moved some heavy elements' by next to nothing, and Bi's in Bi₂Se₃ by over half.", "The gradients are those of the magnetic state, whose order, uneven filling of the orbitals or slight distortion can give a site a gradient or an asymmetry that the structure's symmetry forbids. Where it makes a site's atoms differ, the largest is given. An NQR line leaves out the hyperfine field of that order, which would split it.", "The remaining notes are on the crystal's structure and ground state.", "r²SCAN can give a metal moments that are too large, or that the real one lacks, and can choose the wrong order."], "caution": "Some of these results are doubtful; see the notes after them.", "values": {"sites": {"Ti": {"Vzz_1e21_V_per_m2": 5.88, "asymmetry": 0.27, "isotope": "49Ti", "quadrupole_coupling_size_MHz": 35.1, "highest_NQR_line_MHz": 7.47}, "Au": {"Vzz_1e21_V_per_m2": -10.8, "asymmetry": 0.0, "Vzz_axis": "at right angles to c (towards a neighbouring Au)", "isotope": "197Au", "quadrupole_coupling_size_MHz": 143, "highest_NQR_line_MHz": 71.6}, "In": {"Vzz_1e21_V_per_m2": 4.23, "asymmetry": 0.0, "isotope": "115In", "quadrupole_coupling_size_MHz": 78.9, "highest_NQR_line_MHz": 13.1}}}, "structure": {"cell": {"a": 7.55, "c": 3.22}, "sites": [["Ti", "4g", 0.1664, 0.6664, 0], ["Au", "4h", 0.3697, 0.8697, 0.5], ["In", "2b", 0, 0, 0.5]], "relaxed_in": "r²SCAN", "starting_structure": "a calculated one from the Alexandria database"}, "ground_state": {"method": "r²SCAN", "program": "dft", "energy_above_hull_meV_per_atom": 41, "magnetic_order": "antiferromagnetic"}, "notes_on_the_results": {"notes": ["Among the atoms of Au, Vzz lies along 2 different directions.", "By Löwdin's projections in the DFT code, Au's d orbitals hold 9.55 electrons, and dxy + dx²−y² − (dxz + dyz)/2 − dz² is +0.04, with z along the axis of Vzz. These counts move charge from anions to cations, so they compare only between sites with like neighbours, and to about 0.03 electron. A positive imbalance makes Vzz more positive, but uneven p orbitals, which aren't counted, often outweigh it.", "The gradient at Au is less sure than the known error says. Those of linear gold(I) were 11 to 38% too small, and those of square-planar gold(III) up to 1.9 mm/s off, most of all where the measured one is near zero.", "At Ti and In, a coarser mesh of k-points may change the gradient by up to a quarter, or by 0.04 × 10²¹ V/m² where it is small."]}, "run_times": {"this_property": ["r²SCAN single point with electric field gradients (10 atoms, 2,160 k-points, spin-polarised): 2.5 min on 16 vCPUs (Intel Xeon).", "r²SCAN single point with electric field gradients on a coarser k-mesh as a check (10 atoms, 1,000 k-points, spin-polarised): 5.2 min on 4 vCPUs (Intel Xeon).", "r²SCAN single point (10 atoms, 500 k-points, spin-polarised): 45 s on 16 vCPUs (AMD EPYC).", "Together these used 73 vCPU-minutes."]}}